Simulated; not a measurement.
{"formula": "Ti6Co2Rh", "space_group": "Immm", "property": "electric field gradients and quadrupole couplings", "method": {"name": "r²SCAN", "program": "dft", "known_error": "In our tests on 74 crystals, none a known magnet or with a U, 83 quadrupole couplings lay typically 10% from the measured ones, but small ones can be far off, and in four salts with nearly degenerate d orbitals Fe's Mössbauer splittings were mostly 1.6 to 3 times too large."}, "notes": ["The gradients are for atoms at rest. Vzz is the tensor's principal value of largest size. A coupling is the size of eQVzz/h, for the isotope's tabulated quadrupole moment Q (Stone, IAEA, INDC(NDS)-0833, 2021). A site's number counts its element's sites in the structure's order.", "The gradients are those of the magnetic state, whose order, uneven filling of the orbitals or slight distortion can give a site a gradient or an asymmetry that the structure's symmetry forbids. Where it makes a site's atoms differ, the largest is given. An NQR line leaves out the hyperfine field of that order, which would split it.", "The remaining notes are on the crystal's structure and ground state.", "r²SCAN puts the magnetic metals Cr, Fe and Co too low in energy beside many of their compounds, so one that has been made can seem unstable, most of all where that element is among its competing phases."], "caution": "Some of these results are doubtful; see the notes after them.", "values": {"sites": {"Ti1": {"Vzz_1e21_V_per_m2": -2.98, "asymmetry": 0.46, "isotope": "49Ti", "quadrupole_coupling_size_MHz": 17.8, "highest_NQR_line_MHz": 3.73}, "Ti2": {"Vzz_1e21_V_per_m2": -4.24, "asymmetry": 0.06, "isotope": "49Ti", "quadrupole_coupling_size_MHz": 25.3, "highest_NQR_line_MHz": 5.42}, "Ti3": {"Vzz_1e21_V_per_m2": 3.49, "asymmetry": 0.46, "isotope": "49Ti", "quadrupole_coupling_size_MHz": 20.9, "highest_NQR_line_MHz": 4.37}, "Co1": {"Vzz_1e21_V_per_m2": 6.51, "asymmetry": 0.56, "Vzz_axis": "along b", "isotope": "59Co", "quadrupole_coupling_size_MHz": 66.1, "highest_NQR_line_MHz": 13.7}, "Co2": {"Vzz_1e21_V_per_m2": -3.73, "asymmetry": 0.7, "Vzz_axis": "along a", "isotope": "59Co", "quadrupole_coupling_size_MHz": 37.9, "highest_NQR_line_MHz": 7.7}, "Rh1": {"Vzz_1e21_V_per_m2": 11.5, "asymmetry": 0.15}, "Rh2": {"Vzz_1e21_V_per_m2": -2.25, "asymmetry": 0.68}}}, "structure": {"cell": {"a": 8.063, "b": 8.152, "c": 8.261}, "sites": [["Ti", "8l", 0, 0.1753, 0.2158], ["Ti", "8m", 0.318, 0, 0.287], ["Ti", "8n", 0.2992, 0.2405, 0], ["Co", "4e", 0.1479, 0, 0], ["Co", "4g", 0, 0.3538, 0], ["Rh", "2b", 0, 0.5, 0.5], ["Rh", "2c", 0.5, 0.5, 0]], "relaxed_in": "r²SCAN", "starting_structure": "a calculated one from the Alexandria database"}, "ground_state": {"method": "r²SCAN", "program": "dft", "energy_above_hull_meV_per_atom": 94, "magnetic_order": "ferromagnetic", "kind_of_order_is_decided_in_this_method": false}, "notes_on_the_results": {"notes": ["By Löwdin's projections, Co1's d orbitals hold 7.92 electrons, and dxy + dx²−y² − (dxz + dyz)/2 − dz² is −0.05, with z along the axis of Vzz; Co2's d orbitals hold 7.91 electrons, and dxy + dx²−y² − (dxz + dyz)/2 − dz² is 0.00, with z along the axis of Vzz. These counts move charge from anions to cations, so they compare only between sites with like neighbours, and to about 0.03 electron. A positive imbalance makes Vzz more positive, but uneven p orbitals, which aren't counted, often outweigh it.", "At Ti1, Ti2, Ti3, Rh1 and Rh2, a coarser mesh of k-points may change the gradient by up to a quarter, or by 0.04 × 10²¹ V/m² where it is small.", "The remaining notes are on the crystal's structure and ground state.", "The magnetic order is undecided, since the lowest states are too close to rank with confidence. DFT often gives a metal weak moments that the real one lacks, so this one's may not be real."]}, "run_times": {"this_property": ["r²SCAN single point with electric field gradients, 2 runs (18 atoms, spin-polarised): 1.7 min (7×7×7 k-mesh) and 4.5 min (9×9×9 k-mesh) on 16 vCPUs (Intel Xeon).", "r²SCAN single point (18 atoms, 7×7×7 k-mesh, spin-polarised): 2.7 min on 16 vCPUs (Intel Xeon).", "Together these used 2.4 vCPU-hours."]}}